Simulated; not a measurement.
{"formula": "NdN", "space_group": "Fm-3m", "property": "the band gap in LAK, TASK, mTASK or HLE17, semilocal stand-ins for a hybrid", "method": {"name": "a meta-GGA made for gaps, starting from the crystal as relaxed in r²SCAN", "program": "VASP 6.6.1", "settings": {"functional": "HLE17"}, "run_in": "HLE17", "in_general": "Each meta-GGA is self-consistent on the ground state's structure and magnetic order, without spin–orbit coupling. Against measured gaps, our mean signed errors for s–p semiconductors and for insulators over 4.5 eV were: TASK +0.1 and −0.5 eV, mTASK +0.4 and +0.5, LAK −0.2 and −2.4, HLE17 −0.3 and −1.7, and r²SCAN −0.6 and −2.5. All were low for oxides with empty d shells, and TASK averaged −0.7 in oxides and fluorides. VASP gives the levels, and our own scripts find the band edges. Any check in GPAW calls Libxc through a wrapper of our own for LAK and HLE17, and makes some of its PAW files afresh.", "caveats": ["HLE17's authors scaled its exchange and correlation empirically, partly to match semiconductors' measured band gaps, and this crystal may have been among those used.", "Our PAW files hold the 4f electrons of Nd in the core, as those of a trivalent ion, so its 4f moments and levels are left out unless a method treats that shell by name."]}, "values": {"band_gap_in_HLE17_in_eV": 0.33, "excess_of_the_least_direct_gap_over_the_band_gap_in_HLE17_in_eV": 0.15}, "structure": {"cell": {"a": 5.156}, "sites": [["Nd", "4a", 0, 0, 0], ["N", "4b", 0.5, 0.5, 0.5]], "relaxed_in": "r²SCAN", "starting_structure": "a measured one from the Crystallography Open Database"}, "notes_on_the_results": {"notes": ["Band gap in HLE17, by VASP, on the structure that r²SCAN gave: 0.33 eV, indirect, from Γ to X. The least direct gap is 0.48 eV, at X.", "Band gap in r²SCAN itself, by our DFT code in the ground state: 0.12 eV, indirect, from Γ to X."]}, "run_times": {"this_calculation": ["VASP, HLE17 ground state and band-edge search (2 atoms, 8×8×8 k-mesh): 36 s on 16 vCPUs (AMD EPYC)."]}}